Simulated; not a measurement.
{"formula": "Y8P3Te3S", "space_group": "R-3m", "property": "orbital make-up of the electronic states", "method": {"name": "r²SCAN+rVV10, with Löwdin's projections of the states", "program": "our DFT code", "known_error": "In our tests on 61 crystals, our DFT code and VASP agreed within 0.05 eV on a centre and 1 point on a share nine times in ten, but another choice of orbitals often changes a share by 10 to 60% of itself, and typically moves a centre by 0.1 eV, or by 0.3 for an early metal's d and 0.7 for a metal's p."}, "notes": ["Our DFT code projects the states on free atoms' orbitals, made orthogonal by Löwdin's method, and our own script averages over energy, so counts and shares are approximate.", "A shell's centre is the mean energy of the middle 80% of its filled states, over all its element's atoms, and its marks are the means around their 10% and 90% points. Its count includes its share of the bonds, so a formally empty shell has one too.", "Energies are from the Fermi level, and states are counted down to −17 eV. A shell may have gaps between its marks, so its centre is a mean and needn't be a level. Weight in a distant band can pull a mark far out, and the centre too.", "Densities of states are of both spins, and are converged to about 5%, except beside narrow peaks and in dips. Those at the Fermi level are averaged over about 0.1 eV, so beside a steep edge they take in its tail.", "The rest of the states lies in shells that aren't named, such as most elements' outer s, or in no orbital, as between the atoms. Most metals' empty p shells aren't projected on, so their neighbours' counts and shares take in part of that weight.", "The d shell of Y is wide enough to take in part of the neighbours' states, so its weight in the filled states and at the Fermi level can be too high.", "These states are calculated without spin–orbit coupling, which would split Te 5p."], "values": {"filled_shells": {"Y 4d": {"electrons_per_atom": 2.1, "centre_eV": null, "lower_mark_eV": null, "upper_mark_eV": -0.3}, "P 3p": {"electrons_per_atom": 3.9, "centre_eV": -3.43, "lower_mark_eV": -4.6, "upper_mark_eV": -2.7}, "Te 5s": {"electrons_per_atom": 1.6, "centre_eV": -12.46, "lower_mark_eV": -12.8, "upper_mark_eV": -11.8}, "Te 5p": {"electrons_per_atom": 4.5, "centre_eV": -4.07, "lower_mark_eV": -5.3, "upper_mark_eV": -2.7}, "S 3p": {"electrons_per_atom": 4.7, "centre_eV": -5.23, "lower_mark_eV": -5.7, "upper_mark_eV": -4.1}}, "states_at_the_fermi_level_per_eV_per_atom": 0.39, "mean_states_per_eV_per_atom_in_ranges_from_the_fermi_level": {"−1.5 to 0 eV": 0.31, "−0.3 to 0 eV": 0.4, "0 to 0.3 eV": 0.36, "0 to 1.5 eV": 0.52}, "shares_at_the_fermi_level_percent": {"Y 4d": 84, "Te 5p": 4, "P 3p": 3, "S 3p": 1, "the rest": 7}, "states_at_the_fermi_level_per_eV_per_atom_of_its_element": {"Y 4d": 0.61, "P 3p": 0.067, "Te 5s": 0.005, "Te 5p": 0.083, "S 3p": 0.037}}, "structure": {"cell": {"a": 8.119, "c": 20.764}, "sites": [["Y", "6c", 0, 0, 0.2362], ["Y", "18h", 0.1633, 0.8367, 0.0946], ["P", "9d", 0.5, 0, 0.5], ["Te", "9e", 0.5, 0, 0], ["S", "3b", 0, 0, 0.5]], "relaxed_in": "r²SCAN+rVV10", "starting_structure": "a calculated one from the Alexandria database"}, "ground_state": {"method": "r²SCAN+rVV10", "program": "our DFT code", "energy_above_hull_meV_per_atom": 64, "magnetic_order": "none"}, "notes_on_the_results": {"notes": ["Part of Y 4d lies far down, among the s bands, which pull its lower mark down to −8.8 eV, and can pull its centre too, which comes out at −3.06 eV, so neither is given as a value.", "Within 1.5 eV of the Fermi level the density of states, per eV and atom and averaged over about 0.1 eV, is highest (0.70) at +1.20 eV. Unaveraged, it is under 0.002, as in a gap or a very light band, from about −1.82 to −1.37 eV."]}, "run_times": {"this_property": ["Our DFT code, r²SCAN+rVV10 single point with density of states (15 atoms, 6×6×6 k-mesh, 10×10×10 k-mesh for the density of states): 72 s on 16 vCPUs (Intel Xeon)."]}}